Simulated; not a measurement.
{"material": "GaN with Ca on 18.8% of the cation sites and compensating vacancies on 6.25% of the N sites, stress-free", "series": ["Wurtzites with 9 Ca on cation sites and 3 anion vacancies, in a cell of 48 formula units, stress-free: the host changes", "GaN with 9 X on cation sites and 3 anion vacancies, in a cell of 48 formula units, stress-free: the element X changes", "GaN with 3n Ca on cation sites and n anion vacancies, in a cell of 48 formula units, stress-free: the number n changes"], "method": "Plane-wave PAW DFT in our DFT code, with static nuclei, in a neutral periodic cell of 48 formula units, Ga39Ca9N45. Structures were searched with the learned potential PET-MAD, which also proposed the steps, and relaxed on r²SCAN+rVV10's forces at the k-point (¼, ¼, ¼). Values in r²SCAN, PBEsol and LDA are each relaxed again in that functional, on its own lattice, and HSE06's are single points on the r²SCAN+rVV10 structures. Energies, gaps and charges are taken on four k-points that include Γ, after a search for lower electronic states, which also tries spin in the main method, and in the others if the gap is narrow. A gap is between the last filled and the first empty level there, a defect's included. The smooth cutoff is centred at 570 eV, or 510 eV in HSE06. The cell's size and c/a are free, and it keeps its hexagonal shape. The cations are in one fixed quasi-random arrangement. Coordinations are Hoppe's effective ones, with their weighted bond lengths. The dopants' and vacancies' sites aren't searched again in the reversed state, so it can differ in energy.", "known_errors": ["The checks against measurements give mean differences, for r²SCAN+rVV10 unless another method is named. Our marks were set beforehand. A value's is in brackets, and changes between compositions or stresses have to be within 50% of their size, with 80% going the right way.", "The polarisation, against the remanent one of AlScN, AlBN, AlYN, AlGdN, GaScN and ZnMgO films: 7% off on 15 values (mark 10%); the changes are 37% off; 6 of 6 go the right way. This met our marks.", "The steepest slope of a uniform reversal's energy against its polarisation, in stress-free cells, against alloy films' coercive fields: 4.0 times as large on 9 values (mark 50%). This missed our marks. In clamped AlScN it's 6 times. Films switch by nuclei and moving walls.", "That slope's relative changes, against those of coercive fields: the changes are 39% off; 12 of 14 go the right way. This met our marks.", "Barriers have no measured values. Other dopants weren't checked, nor the effects of vacancies.", "VASP's r²SCAN+rVV10 differs by 1% on 6 barriers (of 228 meV per formula unit on average).", "In undoped crystals, on 24 barriers (of 409 meV per formula unit on average), the differences from the RPA are 3% for r²SCAN+rVV10, 4% for r²SCAN, 8% for PBEsol, 4% for LDA and 2% for HSE06.", "The free path is searched twice, the second time harder, and the lower sound one is kept. ", "Our DFT code warns that the Berry phases' mesh is coarse, but 2×2×4 k-points changed 7 polarisations by 0.2% at most.", "Another quasi-random arrangement of the dopants changed 12 uniform barriers by 4% on average, and 19 meV per formula unit at most."], "starting_state": {"r²SCAN+rVV10": {"a_A": 3.278, "c_A": 5.277, "c_over_a": 1.61, "mean_u": 0.3891, "least_and_most_buckling_of_a_column_A": [-0.06, 0.96], "volume_per_cation_site_A3": 24.56, "by_element": {"Ga": {"coordination": 3.8, "bond_A": 1.944, "bader_charge_e": 1.61}, "Ca": {"coordination": 3.6, "bond_A": 2.301, "bader_charge_e": 1.45}, "N": {"coordination": 3.6, "bond_A": 1.957, "bader_charge_e": -1.68}}}, "gap_eV": {"r²SCAN+rVV10": 0.65, "HSE06": 1.36}}, "uniform_reversal": {"by the layered hexagonal structure": {"motion": "Each buckled layer flattens, and buckles the other way.", "no_band_to_a_reversed_state": "In r²SCAN+rVV10 the reversed state had 1 of its 24 columns turn back. It ended with a mean buckling of 0.57 Å the reversed way, 1 column flat, and its atoms 0.28 Å rms sideways from their sites."}}, "run_times": ["one route's r²SCAN+rVV10 relaxations and elastic bands in our DFT code, with starts and steps from PET-MAD (93 atoms): 1,025 s on 8 vCPUs (AMD EPYC 9755).", "r²SCAN+rVV10 single points in our DFT code, with a search for lower electronic states and Bader charges (93 atoms): 660 s on 8 vCPUs (AMD EPYC 9755).", "the phases, bands and saddle relaxed again in r²SCAN, in our DFT code, with steps from PET-MAD (93 atoms): 233 s on 8 vCPUs (AMD EPYC 9755).", "r²SCAN single points in our DFT code, with a search for lower electronic states (93 atoms): 70 s on 8 vCPUs (AMD EPYC 9755).", "the phases, bands and saddle relaxed again in PBEsol, in our DFT code, with steps from PET-MAD (93 atoms): 257 s on 8 vCPUs (AMD EPYC 9755).", "PBEsol single points in our DFT code, with a search for lower electronic states (93 atoms): 335 s on 8 vCPUs (AMD EPYC 9755).", "the phases, bands and saddle relaxed again in LDA, in our DFT code, with steps from PET-MAD (93 atoms): 247 s on 8 vCPUs (AMD EPYC 9755).", "LDA single points in our DFT code, with a search for lower electronic states (93 atoms): 261 s on 8 vCPUs (AMD EPYC 9755).", "HSE06 single points in our DFT code, with a search for lower electronic states (93 atoms): 95 s on one H100."]}